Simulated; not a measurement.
{"material": "amorphous Al₄₈Zr₃₁La₂₁ oxide", "nominal_atomic_percent": {"Al": 18.08, "La": 7.91, "O": 62.34, "Zr": 11.68}, "how_its_cells_were_made": "The learned potential PET-MAD-S 1.6 cooled 6 melts of about 100 atoms (starting temperature 3600 to 4500 K) at 79 to 99 K/ps, with its pressure corrected to DFT's, to 45% of their starting temperature, and then to 300 K in a few ps. VASP, in r²SCAN+rVV10 without spin, then relaxed each glass's atoms and volume at 0 K. Springs kept the hot anions from pairing. So fast a quench leaves more disorder than a real glass has, and the composition may really crystallise or unmix.", "cell": "Number 4 of 6. One cell's values scatter about the glass's.", "atoms_in_the_cell": {"Al": 18, "La": 8, "O": 63, "Zr": 12}, "structure": {"method": "A learned potential's quench, last relaxed in r²SCAN+rVV10 by our DFT code.", "cubic_cell_side_angstrom": 10.823, "positions_angstrom": {"Al": [[8.0, 6.19, 1.44], [2.98, 7.41, 2.25], [4.96, 3.94, 5.66], [8.73, 8.39, 8.98], [4.19, 5.97, 10.8], [9.16, 8.48, 1.17], [2.2, 3.24, 4.08], [3.56, 0.44, 4.68], [3.79, 7.01, 8.15], [7.54, 5.53, 4.77], [6.47, 8.12, 10.34], [5.51, 6.35, 3.3], [6.02, 4.27, 0.88], [2.27, 5.15, 6.29], [9.2, 2.95, 8.29], [2.29, 4.14, 9.19], [4.25, 2.03, 0.29], [2.75, 9.76, 7.51]], "La": [[6.22, 8.49, 6.32], [0.94, 7.13, 10.11], [10.8, 0.14, 9.91], [1.54, 10.54, 2.36], [10.8, 6.08, 3.34], [10.0, 5.76, 6.79], [8.96, 2.5, 1.13], [1.12, 1.92, 6.91]], "O": [[7.94, 1.8, 8.57], [2.78, 8.33, 8.82], [1.24, 6.09, 5.27], [3.81, 6.76, 3.66], [6.29, 0.35, 7.38], [7.69, 6.91, 9.6], [5.96, 8.11, 3.74], [3.84, 8.9, 1.82], [0.63, 3.2, 4.88], [0.61, 1.68, 0.89], [2.67, 6.49, 0.83], [2.59, 9.84, 4.32], [5.56, 3.82, 7.31], [3.29, 0.69, 6.42], [9.87, 9.42, 2.42], [3.13, 3.38, 0.01], [7.3, 0.09, 2.64], [10.38, 3.97, 2.2], [10.66, 2.29, 8.93], [7.79, 3.1, 3.1], [1.62, 9.35, 0.2], [10.25, 0.15, 5.53], [3.19, 5.71, 9.24], [10.09, 7.64, 8.1], [3.4, 6.41, 6.55], [4.8, 7.61, 10.41], [8.01, 9.74, 5.57], [1.51, 8.62, 6.56], [4.01, 8.91, 6.41], [2.61, 1.6, 3.72], [7.52, 6.22, 6.4], [1.16, 10.61, 7.94], [5.22, 2.3, 5.08], [2.98, 2.71, 8.3], [5.8, 5.08, 4.62], [1.51, 7.86, 3.08], [4.99, 0.09, 3.68], [5.52, 4.84, 10.09], [9.17, 10.09, 8.02], [5.79, 9.88, 0.23], [1.3, 4.59, 7.63], [5.36, 1.72, 9.74], [3.88, 10.63, 8.75], [2.16, 4.32, 2.75], [5.51, 2.66, 1.5], [0.91, 4.68, 10.31], [7.07, 9.14, 8.98], [7.73, 4.6, 0.77], [5.22, 5.67, 1.63], [9.72, 8.8, 10.39], [7.38, 8.0, 1.14], [3.18, 3.89, 5.45], [7.46, 6.16, 3.12], [9.42, 2.56, 6.55], [9.95, 7.75, 5.26], [5.52, 6.92, 7.99], [9.93, 1.28, 3.12], [9.13, 4.81, 4.77], [8.61, 4.56, 8.41], [8.44, 0.49, 10.8], [3.44, 0.55, 0.73], [7.87, 1.39, 4.86], [9.67, 6.79, 1.33]], "Zr": [[1.31, 3.56, 1.11], [6.31, 1.8, 3.48], [8.94, 10.49, 3.86], [2.61, 7.88, 5.06], [8.22, 0.69, 6.76], [9.49, 2.8, 4.41], [10.44, 9.17, 6.54], [5.72, 9.52, 2.38], [6.68, 5.34, 8.4], [6.89, 0.3, 9.62], [4.59, 1.63, 7.77], [3.63, 9.55, 10.51]]}}, "density": {"method": "The volume that VASP's r²SCAN+rVV10 gave after the learned potential's quench.", "known_error": "It was 4% from the measured density (root mean square) in 45 oxide glasses and dense films.", "g_per_cm3": 4.85}, "thermal_conductivity": {"method": "Calculated by the harmonic theory of Allen and Feldman, in r²SCAN+rVV10 without spin, by our plane-wave PAW DFT code. That relaxed the cell's atoms again at its volume, to 0.003 eV/Å, and found its force constants by perturbation theory, at 500 eV and Γ. They were interpolated to 4×4×4 wavevectors, with the long-ranged forces of the Born charges. A mode's diffusivity sums its couplings to the others by the heat flux, and we gave that sum's delta function a Gaussian's standard deviation of 1.2 meV, which is four spacings of the lower half of the modes. The modes have Bose–Einstein statistics, and the structure is frozen at every temperature. Anharmonicity, the long free paths of sound waves, any electrons' heat and a film's interfaces are left out.", "known_error": "It usually reads low, and it failed its check on films. For about 55 bulk oxide glasses at room temperature, it gave a median 0.8 of the measured value, and 0.65 to 1.1 for eight in ten. About a quarter of those were measured as diffusivities, which we multiplied by our own heat capacities. For 19 oxide and nitride films the median was 0.8 too, but that range was 0.5 to 1.6, and it predicted the changes between one laboratory's films no better than assuming none. In–Zn and In–Ga–Zn oxides read 0.45 to 0.75, and no oxide of Hf or Zr could be checked. Other temperatures are nearly unchecked, and the cold values can be much lower still, as Si₃N₄'s was at 100 K.", "at_300_k_w_per_m_k": 0.948, "along_x_y_and_z_at_300_k_w_per_m_k": [0.868, 0.998, 0.977], "by_temperature_w_per_m_k": {"100 K": 0.422, "150 K": 0.619, "200 K": 0.766, "250 K": 0.872, "300 K": 0.948, "400 K": 1.04, "500 K": 1.1, "600 K": 1.13}}, "dielectric_response": {"method": "Perturbation theory in r²SCAN+rVV10 by our DFT code, on a shifted 2×2×2 mesh, with the ions' part from the harmonic modes at Γ. One soft mode can dominate that part in a cell.", "known_error": "These weren't themselves checked against measurements. In 356 oxide cells both constants were a median 2% above those of a method in VASP, whose static constant erred by about 25% against measured oxides. That one was 1.6 to 1.8 times too high for five of nine films with much La or Zr, and only 0.4 to 0.6 of the four highest measured constants, those of Nb₂O₅, SrTa₂O₆, LaLuO₃ and a bismuth borate.", "electronic_dielectric_constant": 3.79, "static_dielectric_constant": 19.9, "mean_born_charges_e": {"Al": 2.88, "La": 4.14, "O": -2.26, "Zr": 4.75}}, "run_times": ["r²SCAN+rVV10 relaxation, perturbation theory with a field and Allen–Feldman sums in our DFT code (101 atoms): 454 s on 16 vCPUs (AMD EPYC)."]}